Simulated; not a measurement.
{"material": "TiAl on Si(110)", "family": "metallic compounds on silicon and germanium", "design": {"semiconductor": "Si", "face": "(110)", "contact": "TiAl"}, "name": "TiAl on Si(110)", "semiconductor": "Si", "semiconductor_face": "(110)", "contact": "TiAl", "contact_structure": "L1₀", "contact_space_group": "P4/mmm", "spin": "none, so any magnetic order is left out", "terminating_element": null, "segregated_element": null, "method": "Periodic cells of alternating semiconductor and contact, each with two interfaces and its own orientation of the contact, which takes the strain. The learned potential PET-MAD chose each cell's endings and arrangement. Our DFT code then relaxed all but the semiconductor's middle in r²SCAN (PAW, 480 eV). A barrier joins r²SCAN's Fermi level to the bulk's HSE06 band edges through the electrostatic potential in that middle, with spin–orbit coupling in the valence edge. It and the interface energy are means of the cell's two interfaces. The interface energy is against the bulk semiconductor and the strained contact, whose strain energy is the learned potential's, at the chemical potentials given, which are in the middle of any range that is left free, and against the pure element for any added atoms. That with no reservoir has each cell at the potentials that favour it least, of those that the two crystals allow. A relaxation has settled once its forces are under 0.12 eV/Å and the next step promises under 0.03 eV, or once they are under 0.35 eV/Å and two steps have gained under 0.03 eV.", "check_against_measurements": {"summary": "This method failed its comparison with measurements on such contacts. Against published barriers of 12 compound contacts on Si and Ge, half of them sputtered nitrides and most with one reading, it was 0.30 eV off (root mean square). The difference between two contacts was 0.36 eV off, which is worse than the 0.26 eV of predicting none, and had the right sign in only 7 of 18 pairs that differ by 0.2 eV or more. Three of the nitrides, including the worst miss, had an amorphous layer at the interface, which the calculation lacks, but it fails without them too. SiGe and interface energies are unchecked. So these values are this method's, and aren't known to be a real contact's.", "properties": {}}, "notes": ["every interface is clean and at 0 K; the search lets the outer 3 to 4 Å of each crystal mix, which for a reactive metal can take up most or all of the contact, as that may be only 11 Å thick", "the search is short and can miss the lowest arrangement, and the barriers have no image lowering or band bending", "the k-mesh is shifted to leave out the zone's centre, so states at a band's very edge aren't sampled; a negative barrier means that the Fermi level lies in the band, and its size is rough", "VASP supplied the band edges' small steps from the k-mesh to the true extrema, and the spin–orbit shift"], "caution": "Some of these results are doubtful; see the notes after them.", "electron_barrier_eV": 0.28, "hole_barrier_eV": 0.84, "hse06_band_gap_eV": 1.12, "interface_energy_J_per_m2": 0.19, "interface_energy_with_no_reservoir_J_per_m2": 0.72, "values_are": "means over the cells", "cells_without_a_result": 0, "barrier_standard_error_eV": 0.07, "barrier_standard_error_is": "from the 0.14 eV by which such a contact's cells usually scatter", "chemical_potentials_against_the_elements_eV": {"Si": 0.0, "Ti": -0.45, "Al": -0.45}, "cells": [{"contact_face": "(001)", "contact_strains_percent": [2.6, -3.2], "area_angstrom2": 62.8, "formula": "Al24Si75Ti35", "electron_barrier_eV": 0.28, "hole_barrier_eV": 0.84, "interface_energy_J_per_m2": 0.25, "depth_of_the_deepest_atom_whose_bonding_differs_from_the_bulks_angstrom": 3.9, "k_mesh": [6, 2, 1], "largest_force_eV_per_angstrom": 0.077, "relaxation_settled": true, "thickest_mixed_layer_angstrom": 1.8, "contact_atoms": 59, "contact_atoms_over_3.6_angstrom_from_the_semiconductors": 40, "structure_from_the_learned_potential": {"lattice_angstrom": [[0.0, 5.44, 0.0], [-11.539, 0.0, 0.0], [-2.774, 2.652, 37.822]], "species": ["Al", "Al", "Al", "Al", "Al", "Al", "Al", "Al", "Ti", "Ti", "Ti", "Ti", "Ti", "Ti", "Ti", "Ti", "Si", "Si", "Si", "Si", "Si", "Si", "Si", "Si", "Ti", "Si", "Si", "Si", "Si", "Si", "Si", "Si", "Si", "Si", "Si", "Si", "Si", "Si", "Si", "Si", "Si", "Si", "Si", "Si", "Si", "Si", "Si", "Si", "Si", "Si", "Si", "Si", "Si", "Si", "Si", "Si", "Si", "Si", "Si", "Si", "Si", "Si", "Si", "Si", "Si", "Si", "Si", "Si", "Si", "Si", "Si", "Si", "Si", "Si", "Si", "Si", "Si", "Si", "Si", "Si", "Si", "Si", "Si", "Si", "Si", "Si", "Ti", "Ti", "Si", "Si", "Si", "Si", "Si", "Si", "Ti", "Ti", "Ti", "Ti", "Ti", "Ti", "Ti", "Ti", "Al", "Al", "Al", "Al", "Al", "Al", "Al", "Al", "Ti", "Ti", "Ti", "Ti", "Ti", "Ti", "Ti", "Ti", "Al", "Al", "Al", "Al", "Al", "Al", "Al", "Al", "Ti", "Ti", "Ti", "Ti", "Ti", "Ti", "Ti", "Ti"], "cartesian_positions_angstrom": [[-3.944, 4.809, -13.925], [-3.944, 2.08, -13.926], [-1.068, 4.808, -13.973], [-6.777, 2.103, -13.966], [-1.07, 2.087, -13.971], [-6.775, 4.835, -13.966], [-9.8, 4.838, -14.03], [-9.797, 2.107, -14.029], [-5.37, 0.734, -11.758], [-11.174, 0.758, -11.909], [-8.394, 3.493, -12.112], [-5.358, 3.481, -11.847], [-11.17, 3.472, -11.844], [-2.466, 0.667, -11.842], [-2.416, 3.414, -11.856], [-8.335, 0.76, -11.992], [-7.096, 2.252, -10.328], [-9.752, 2.143, -10.142], [-7.086, 4.713, -10.235], [-3.79, 4.732, -10.024], [-9.679, 4.891, -10.124], [-1.108, 2.013, -9.989], [-0.826, 4.88, -9.987], [-3.728, 2.067, -10.124], [-8.148, 0.849, -8.544], [-5.549, 1.017, -9.0], [-1.889, 2.64, -7.757], [-0.15, 4.181, -7.758], [-3.786, 4.111, -7.727], [-9.74, 2.817, -7.722], [-7.677, 3.956, -7.676], [-5.684, 2.774, -7.458], [-1.914, 1.368, -5.784], [-9.655, 1.36, -5.821], [-5.741, 1.317, -5.671], [-0.024, 0.002, -5.783], [-7.699, 0.009, -5.785], [-3.807, 0.002, -5.773], [0.0, 4.08, -3.846], [-7.693, 4.08, -3.846], [-3.846, 4.08, -3.846], [-9.616, 2.72, -3.846], [-5.77, 2.72, -3.846], [-1.923, 2.72, -3.846], [-9.616, 1.36, -1.923], [-5.77, 1.36, -1.923], [-1.923, 1.36, -1.923], [-7.693, 0.0, -1.923], [-3.846, 0.0, -1.923], [0.0, 0.0, -1.923], [-7.693, 4.08, 0.0], [-3.846, 4.08, 0.0], [0.0, 4.08, 0.0], [-5.77, 2.72, 0.0], [-1.923, 2.72, 0.0], [-9.616, 2.72, 0.0], [-5.77, 1.36, 1.923], [-1.923, 1.36, 1.923], [-9.616, 1.36, 1.923], [-3.846, 0.0, 1.923], [0.0, 0.0, 1.923], [-7.693, 0.0, 1.923], [-3.846, 4.08, 3.846], [0.0, 4.08, 3.846], [-7.693, 4.08, 3.846], [-1.923, 2.72, 3.846], [-9.616, 2.72, 3.846], [-5.77, 2.72, 3.846], [-1.928, 1.361, 5.77], [-9.62, 1.34, 5.759], [-5.773, 1.361, 5.771], [-0.004, -0.007, 5.771], [-7.698, -0.006, 5.771], [-3.851, 0.013, 5.761], [-11.543, 4.041, 7.677], [-7.703, 4.043, 7.677], [-5.773, 2.75, 7.678], [-1.934, 2.746, 7.678], [-3.851, 4.114, 7.697], [-9.623, 2.676, 7.696], [-0.081, 5.34, 9.615], [-7.628, 5.341, 9.616], [-5.854, 1.443, 9.615], [-1.857, 1.44, 9.615], [-9.625, 1.288, 9.613], [-3.857, 0.054, 9.62], [-3.847, 2.014, 11.426], [-9.615, 4.775, 11.428], [-1.111, 2.075, 11.839], [-6.877, 4.711, 11.842], [-0.814, 4.708, 11.843], [-6.58, 2.076, 11.843], [-9.626, 2.038, 11.852], [-3.855, 4.749, 11.858], [-8.191, 3.382, 13.589], [-2.419, 3.402, 13.592], [-11.045, 3.383, 13.595], [-5.276, 3.404, 13.6], [-8.177, 0.669, 13.591], [-2.404, 0.677, 13.593], [-11.059, 0.67, 13.595], [-5.288, 0.678, 13.598], [-6.736, 2.034, 15.662], [-6.737, 4.751, 15.662], [-0.962, 2.034, 15.666], [-0.96, 4.752, 15.666], [-9.615, 2.029, 15.67], [-3.84, 4.756, 15.672], [-9.616, 4.747, 15.674], [-3.84, 2.038, 15.676], [-5.292, 3.393, 17.703], [-2.399, 3.395, 17.719], [-11.056, 3.391, 17.716], [-8.173, 3.389, 17.715], [-5.292, 0.672, 17.702], [-2.399, 0.674, 17.718], [-11.054, 0.673, 17.715], [-8.174, 0.671, 17.713], [-6.726, 4.75, 19.752], [-3.863, 4.75, 19.746], [-0.946, 4.754, 19.763], [-9.613, 4.754, 19.765], [-6.725, 2.028, 19.752], [-3.863, 2.031, 19.746], [-0.947, 2.035, 19.763], [-9.613, 2.031, 19.765], [-5.299, 3.381, 21.81], [-2.425, 3.393, 21.776], [-11.041, 3.4, 21.818], [-8.153, 3.39, 21.793], [-5.29, 0.662, 21.806], [-2.426, 0.672, 21.76], [-11.049, 0.679, 21.832], [-8.15, 0.671, 21.81]]}, "structure_relaxed_in_r2scan": {"lattice_angstrom": [[0.0, 5.44, 0.0], [-11.539, 0.0, 0.0], [-2.771, 2.665, 37.821]], "species": ["Al", "Al", "Al", "Al", "Al", "Al", "Al", "Al", "Ti", "Ti", "Ti", "Ti", "Ti", "Ti", "Ti", "Ti", "Si", "Si", "Si", "Si", "Si", "Si", "Si", "Si", "Ti", "Si", "Si", "Si", "Si", "Si", "Si", "Si", "Si", "Si", "Si", "Si", "Si", "Si", "Si", "Si", "Si", "Si", "Si", "Si", "Si", "Si", "Si", "Si", "Si", "Si", "Si", "Si", "Si", "Si", "Si", "Si", "Si", "Si", "Si", "Si", "Si", "Si", "Si", "Si", "Si", "Si", "Si", "Si", "Si", "Si", "Si", "Si", "Si", "Si", "Si", "Si", "Si", "Si", "Si", "Si", "Si", "Si", "Si", "Si", "Si", "Si", "Ti", "Ti", "Si", "Si", "Si", "Si", "Si", "Si", "Ti", "Ti", "Ti", "Ti", "Ti", "Ti", "Ti", "Ti", "Al", "Al", "Al", "Al", "Al", "Al", "Al", "Al", "Ti", "Ti", "Ti", "Ti", "Ti", "Ti", "Ti", "Ti", "Al", "Al", "Al", "Al", "Al", "Al", "Al", "Al", "Ti", "Ti", "Ti", "Ti", "Ti", "Ti", "Ti", "Ti"], "cartesian_positions_angstrom": [[-3.953, 4.799, -13.935], [-3.959, 2.072, -13.93], [-1.075, 4.788, -13.992], [-6.779, 2.096, -13.969], [-1.067, 2.081, -13.991], [-6.776, 4.828, -13.963], [-9.805, 4.825, -14.037], [-9.801, 2.097, -14.032], [-5.399, 0.74, -11.727], [-11.178, 0.752, -11.91], [-8.416, 3.485, -12.108], [-5.343, 3.493, -11.823], [-11.178, 3.459, -11.832], [-2.478, 0.645, -11.86], [-2.387, 3.397, -11.87], [-8.329, 0.738, -11.981], [-7.127, 2.276, -10.319], [-9.727, 2.108, -10.143], [-7.061, 4.698, -10.187], [-3.77, 4.753, -10.034], [-9.686, 4.894, -10.109], [-1.101, 1.986, -10.001], [-0.873, 4.865, -9.987], [-3.699, 2.04, -10.104], [-8.141, 0.827, -8.536], [-5.565, 1.017, -9.004], [-1.896, 2.623, -7.776], [-0.152, 4.181, -7.758], [-3.788, 4.122, -7.733], [-9.752, 2.803, -7.725], [-7.674, 3.927, -7.681], [-5.674, 2.78, -7.437], [-1.91, 1.374, -5.78], [-9.654, 1.363, -5.824], [-5.734, 1.312, -5.668], [-0.019, 0.001, -5.781], [-7.693, -0.008, -5.793], [-3.794, 0.0, -5.775], [0.0, 4.08, -3.846], [-7.693, 4.08, -3.846], [-3.846, 4.08, -3.846], [-9.616, 2.72, -3.846], [-5.77, 2.72, -3.846], [-1.923, 2.72, -3.846], [-9.616, 1.36, -1.923], [-5.77, 1.36, -1.923], [-1.923, 1.36, -1.923], [-7.693, 0.0, -1.923], [-3.846, 0.0, -1.923], [0.0, 0.0, -1.923], [-7.693, 4.08, 0.0], [-3.846, 4.08, 0.0], [0.0, 4.08, 0.0], [-5.77, 2.72, 0.0], [-1.923, 2.72, 0.0], [-9.616, 2.72, 0.0], [-5.77, 1.36, 1.923], [-1.923, 1.36, 1.923], [-9.616, 1.36, 1.923], [-3.846, 0.0, 1.923], [0.0, 0.0, 1.923], [-7.693, 0.0, 1.923], [-3.846, 4.08, 3.846], [0.0, 4.08, 3.846], [-7.693, 4.08, 3.846], [-1.923, 2.72, 3.846], [-9.616, 2.72, 3.846], [-5.77, 2.72, 3.846], [-1.926, 1.364, 5.771], [-9.615, 1.341, 5.756], [-5.766, 1.366, 5.772], [0.003, -0.006, 5.772], [-7.694, -0.006, 5.772], [-3.847, 0.017, 5.757], [-11.531, 4.039, 7.676], [-7.701, 4.04, 7.676], [-5.761, 2.756, 7.678], [-1.932, 2.755, 7.676], [-3.846, 4.136, 7.701], [-9.616, 2.66, 7.701], [-0.09, 5.325, 9.622], [-7.607, 5.327, 9.622], [-5.86, 1.466, 9.622], [-1.836, 1.466, 9.622], [-9.619, 1.3, 9.642], [-3.848, 0.054, 9.643], [-3.847, 1.957, 11.466], [-9.616, 4.835, 11.463], [-1.111, 2.078, 11.857], [-6.879, 4.712, 11.857], [-0.816, 4.713, 11.857], [-6.584, 2.08, 11.856], [-9.621, 2.074, 11.851], [-3.848, 4.716, 11.851], [-8.184, 3.376, 13.601], [-2.414, 3.414, 13.602], [-11.053, 3.378, 13.605], [-5.282, 3.414, 13.603], [-8.184, 0.669, 13.578], [-2.413, 0.681, 13.58], [-11.052, 0.669, 13.583], [-5.281, 0.682, 13.58], [-6.743, 2.034, 15.682], [-6.729, 4.755, 15.682], [-0.957, 2.034, 15.686], [-0.973, 4.756, 15.686], [-9.616, 2.026, 15.694], [-3.843, 4.765, 15.695], [-9.614, 4.746, 15.684], [-3.844, 2.043, 15.685], [-5.292, 3.401, 17.723], [-2.404, 3.401, 17.732], [-11.058, 3.39, 17.729], [-8.175, 3.388, 17.734], [-5.294, 0.679, 17.719], [-2.404, 0.679, 17.737], [-11.053, 0.671, 17.721], [-8.176, 0.669, 17.725], [-6.728, 4.754, 19.757], [-3.865, 4.751, 19.755], [-0.946, 4.755, 19.763], [-9.618, 4.757, 19.769], [-6.728, 2.031, 19.756], [-3.863, 2.037, 19.753], [-0.948, 2.037, 19.764], [-9.617, 2.032, 19.771], [-5.306, 3.384, 21.795], [-2.426, 3.394, 21.778], [-11.039, 3.4, 21.806], [-8.158, 3.396, 21.779], [-5.29, 0.663, 21.791], [-2.427, 0.675, 21.738], [-11.054, 0.682, 21.825], [-8.148, 0.677, 21.804]]}}, {"contact_face": "(110)", "contact_strains_percent": [-3.2, -5.4], "area_angstrom2": 41.8, "formula": "Al16Si47Ti23", "electron_barrier_eV": 0.43, "hole_barrier_eV": 0.69, "interface_energy_J_per_m2": -0.02, "depth_of_the_deepest_atom_whose_bonding_differs_from_the_bulks_angstrom": 3.9, "k_mesh": [4, 4, 1], "largest_force_eV_per_angstrom": 0.104, "relaxation_settled": true, "thickest_mixed_layer_angstrom": 1.6, "contact_atoms": 39, "contact_atoms_over_3.6_angstrom_from_the_semiconductors": 20, "structure_from_the_learned_potential": {"lattice_angstrom": [[3.846, 5.44, 0.0], [-3.846, 5.44, 0.0], [1.908, 1.041, 35.554]], "species": ["Ti", "Ti", "Ti", "Ti", "Al", "Al", "Al", "Al", "Ti", "Ti", "Ti", "Ti", "Si", "Si", "Si", "Si", "Si", "Ti", "Si", "Si", "Si", "Si", "Si", "Si", "Si", "Si", "Si", "Si", "Si", "Si", "Si", "Si", "Si", "Si", "Si", "Si", "Si", "Si", "Si", "Si", "Si", "Si", "Si", "Si", "Si", "Si", "Si", "Si", "Si", "Si", "Si", "Si", "Si", "Si", "Ti", "Ti", "Si", "Si", "Si", "Si", "Si", "Si", "Ti", "Ti", "Ti", "Ti", "Al", "Al", "Al", "Al", "Ti", "Ti", "Ti", "Ti", "Al", "Al", "Al", "Al", "Ti", "Ti", "Ti", "Ti", "Al", "Al", "Al", "Al"], "cartesian_positions_angstrom": [[0.01, 1.246, -14.423], [0.01, 6.693, -14.416], [0.01, 3.976, -14.387], [0.01, 9.413, -14.386], [-1.918, 8.048, -12.981], [1.936, 8.048, -12.982], [1.932, 5.315, -12.964], [-1.914, 5.314, -12.964], [0.01, 1.241, -11.527], [0.009, 6.669, -11.47], [0.01, 3.964, -11.405], [0.009, 9.346, -11.399], [-1.925, 7.955, -10.239], [1.945, 7.955, -10.237], [2.009, 5.314, -10.254], [-1.992, 5.312, -10.256], [0.006, 5.849, -9.068], [0.008, 1.169, -8.841], [0.004, 9.631, -7.855], [-1.891, 8.211, -7.736], [1.899, 8.213, -7.738], [0.005, 4.085, -7.553], [-1.918, 6.812, -5.807], [1.927, 6.813, -5.808], [-3.843, 5.431, -5.818], [0.004, 5.468, -5.691], [0.0, 9.519, -3.846], [0.0, 4.08, -3.846], [1.923, 2.72, -3.846], [-1.923, 2.72, -3.846], [-1.923, 6.8, -1.923], [1.923, 6.8, -1.923], [-3.846, 5.44, -1.923], [0.0, 5.44, -1.923], [0.0, 9.519, 0.0], [0.0, 4.08, 0.0], [-1.923, 8.159, 0.0], [-1.923, 2.72, 0.0], [-1.923, 6.8, 1.923], [1.923, 6.8, 1.923], [-3.846, 5.44, 1.923], [0.0, 5.44, 1.923], [0.0, 9.519, 3.846], [0.0, 4.08, 3.846], [-1.923, 8.159, 3.846], [-1.923, 2.72, 3.846], [-1.927, 6.762, 5.75], [1.92, 6.762, 5.75], [-3.851, 5.415, 5.789], [-0.004, 5.415, 5.788], [1.916, 2.685, 7.644], [-1.93, 2.685, 7.644], [-0.006, 9.576, 7.765], [-0.006, 4.137, 7.764], [1.917, 4.246, 9.66], [-1.928, 4.246, 9.66], [-1.931, 6.884, 9.734], [1.916, 6.883, 9.735], [-0.012, 0.696, 11.07], [-0.012, 6.135, 11.068], [-0.008, 3.641, 11.264], [-0.008, 9.082, 11.264], [1.916, 7.678, 12.278], [-1.929, 7.678, 12.278], [-1.931, 4.953, 12.5], [1.915, 4.953, 12.5], [-0.008, 0.922, 13.893], [-0.008, 6.362, 13.893], [-0.008, 3.62, 13.911], [-0.008, 9.06, 13.911], [-1.93, 7.729, 15.298], [1.917, 7.729, 15.297], [-1.93, 5.014, 15.362], [1.916, 5.013, 15.362], [-0.007, 9.089, 16.786], [-0.008, 0.94, 16.782], [-0.007, 3.649, 16.786], [-0.006, 6.38, 16.782], [-1.93, 5.017, 18.253], [-1.929, 7.735, 18.23], [1.917, 5.016, 18.253], [1.917, 7.737, 18.233], [-0.007, 9.096, 19.696], [-0.008, 0.935, 19.695], [-0.006, 3.656, 19.696], [-0.005, 6.374, 19.695]]}, "structure_relaxed_in_r2scan": {"lattice_angstrom": [[3.846, 5.44, 0.0], [-3.846, 5.44, 0.0], [1.911, 1.009, 35.604]], "species": ["Ti", "Ti", "Ti", "Ti", "Al", "Al", "Al", "Al", "Ti", "Ti", "Ti", "Ti", "Si", "Si", "Si", "Si", "Si", "Ti", "Si", "Si", "Si", "Si", "Si", "Si", "Si", "Si", "Si", "Si", "Si", "Si", "Si", "Si", "Si", "Si", "Si", "Si", "Si", "Si", "Si", "Si", "Si", "Si", "Si", "Si", "Si", "Si", "Si", "Si", "Si", "Si", "Si", "Si", "Si", "Si", "Ti", "Ti", "Si", "Si", "Si", "Si", "Si", "Si", "Ti", "Ti", "Ti", "Ti", "Al", "Al", "Al", "Al", "Ti", "Ti", "Ti", "Ti", "Al", "Al", "Al", "Al", "Ti", "Ti", "Ti", "Ti", "Al", "Al", "Al", "Al"], "cartesian_positions_angstrom": [[0.007, 1.254, -14.439], [0.007, 6.696, -14.437], [0.006, 3.987, -14.383], [0.007, 9.427, -14.391], [-1.922, 8.064, -12.966], [1.935, 8.065, -12.966], [1.93, 5.324, -12.951], [-1.918, 5.324, -12.95], [0.006, 1.27, -11.536], [0.006, 6.694, -11.497], [0.008, 3.95, -11.336], [0.004, 9.364, -11.354], [-1.896, 7.94, -10.264], [1.908, 7.943, -10.265], [2.003, 5.372, -10.28], [-1.992, 5.368, -10.281], [0.004, 5.857, -9.046], [0.005, 1.296, -8.871], [0.004, 9.678, -7.863], [-1.828, 8.16, -7.746], [1.839, 8.162, -7.746], [0.005, 4.02, -7.603], [-1.912, 6.804, -5.795], [1.916, 6.804, -5.796], [-3.844, 5.438, -5.796], [0.002, 5.427, -5.726], [0.0, 9.519, -3.846], [0.0, 4.08, -3.846], [1.923, 2.72, -3.846], [-1.923, 2.72, -3.846], [-1.923, 6.8, -1.923], [1.923, 6.8, -1.923], [-3.846, 5.44, -1.923], [0.0, 5.44, -1.923], [0.0, 9.519, 0.0], [0.0, 4.08, 0.0], [-1.923, 8.159, 0.0], [-1.923, 2.72, 0.0], [-1.923, 6.8, 1.923], [1.923, 6.8, 1.923], [-3.846, 5.44, 1.923], [0.0, 5.44, 1.923], [0.0, 9.519, 3.846], [0.0, 4.08, 3.846], [-1.923, 8.159, 3.846], [-1.923, 2.72, 3.846], [-1.926, 6.769, 5.738], [1.92, 6.769, 5.738], [-3.849, 5.426, 5.78], [-0.003, 5.426, 5.78], [1.919, 2.723, 7.612], [-1.928, 2.723, 7.612], [-0.004, 9.594, 7.744], [-0.004, 4.154, 7.744], [1.917, 4.26, 9.642], [-1.929, 4.259, 9.643], [-1.93, 6.872, 9.683], [1.917, 6.873, 9.684], [-0.004, 0.729, 11.109], [-0.009, 6.169, 11.109], [-0.005, 3.661, 11.235], [-0.007, 9.1, 11.234], [1.917, 7.686, 12.208], [-1.929, 7.687, 12.212], [-1.929, 4.949, 12.5], [1.917, 4.949, 12.499], [-0.006, 0.915, 13.874], [-0.006, 6.354, 13.874], [-0.006, 3.601, 13.89], [-0.006, 9.04, 13.891], [-1.93, 7.705, 15.292], [1.918, 7.706, 15.295], [-1.929, 4.989, 15.363], [1.917, 4.989, 15.363], [-0.008, 9.063, 16.796], [-0.006, 0.918, 16.79], [-0.004, 3.624, 16.797], [-0.007, 6.357, 16.79], [-1.93, 4.993, 18.273], [-1.929, 7.71, 18.246], [1.917, 4.997, 18.274], [1.917, 7.711, 18.246], [-0.004, 9.077, 19.718], [-0.009, 0.909, 19.718], [-0.008, 3.637, 19.717], [-0.003, 6.349, 19.718]]}}, {"contact_face": "(100)", "contact_strains_percent": [1.7, -4.5], "area_angstrom2": 62.8, "formula": "Al22Si75Ti27", "electron_barrier_eV": 0.24, "hole_barrier_eV": 0.88, "interface_energy_J_per_m2": 0.37, "rough_electron_barriers_at_the_semiconductors_upper_and_lower_faces_from_the_field_in_its_middle_eV": [0.32, 0.16], "depth_of_the_deepest_atom_whose_bonding_differs_from_the_bulks_angstrom": 3.9, "k_mesh": [6, 2, 1], "largest_force_eV_per_angstrom": 0.078, "relaxation_settled": true, "thickest_mixed_layer_angstrom": 2.3, "contact_atoms": 49, "contact_atoms_over_3.6_angstrom_from_the_semiconductors": 24, "structure_from_the_learned_potential": {"lattice_angstrom": [[0.0, 5.44, 0.0], [-11.539, 0.0, 0.0], [3.402, 1.533, 35.479]], "species": ["Al", "Al", "Al", "Al", "Ti", "Ti", "Ti", "Ti", "Si", "Si", "Si", "Si", "Si", "Si", "Ti", "Ti", "Si", "Si", "Si", "Si", "Si", "Si", "Si", "Si", "Si", "Si", "Si", "Si", "Si", "Si", "Si", "Si", "Si", "Si", "Si", "Si", "Si", "Si", "Si", "Si", "Si", "Si", "Si", "Si", "Si", "Si", "Si", "Si", "Si", "Si", "Si", "Si", "Si", "Si", "Si", "Si", "Si", "Si", "Si", "Si", "Si", "Si", "Si", "Si", "Si", "Si", "Si", "Si", "Si", "Si", "Si", "Si", "Si", "Si", "Si", "Si", "Si", "Si", "Ti", "Si", "Si", "Si", "Ti", "Si", "Ti", "Ti", "Ti", "Al", "Si", "Si", "Si", "Al", "Ti", "Ti", "Ti", "Ti", "Al", "Al", "Al", "Al", "Ti", "Al", "Ti", "Al", "Ti", "Al", "Ti", "Al", "Ti", "Al", "Ti", "Al", "Ti", "Al", "Ti", "Al", "Ti", "Al", "Ti", "Al", "Ti", "Al", "Ti", "Al"], "cartesian_positions_angstrom": [[-0.486, 3.43, -13.694], [-6.298, 3.398, -13.712], [-3.344, 0.678, -13.601], [-9.032, 0.733, -13.572], [-0.352, 0.713, -13.532], [-3.424, 3.375, -13.53], [-6.217, 0.716, -13.531], [-9.09, 3.443, -13.507], [-1.821, 2.108, -11.867], [-4.724, 4.712, -11.815], [-7.528, 4.747, -11.808], [-10.406, 2.101, -11.802], [-10.794, 4.608, -11.775], [-5.07, 2.207, -11.781], [-1.923, 4.826, -11.557], [-7.69, 2.055, -11.381], [-1.883, 1.296, -9.655], [-3.888, 5.393, -9.654], [-11.464, 5.332, -9.607], [-9.652, 1.421, -9.606], [-7.646, 0.071, -9.589], [-5.692, 1.485, -9.57], [-1.922, 2.68, -7.719], [-3.828, 4.074, -7.704], [-7.691, 4.124, -7.679], [-9.608, 2.746, -7.675], [-0.001, 4.039, -7.673], [-5.761, 2.782, -7.65], [-1.923, 1.351, -5.771], [-9.613, 1.362, -5.768], [-5.759, 1.367, -5.767], [-0.002, -0.001, -5.77], [-7.688, 0.025, -5.751], [-3.837, -0.002, -5.774], [0.0, 4.08, -3.846], [-7.693, 4.08, -3.846], [-3.846, 4.08, -3.846], [-9.616, 2.72, -3.846], [-5.77, 2.72, -3.846], [-1.923, 2.72, -3.846], [-9.616, 1.36, -1.923], [-5.77, 1.36, -1.923], [-1.923, 1.36, -1.923], [-7.693, 0.0, -1.923], [-3.846, 0.0, -1.923], [0.0, 0.0, -1.923], [-7.693, 4.08, 0.0], [-3.846, 4.08, 0.0], [0.0, 4.08, 0.0], [-5.77, 2.72, 0.0], [-1.923, 2.72, 0.0], [-9.616, 2.72, 0.0], [-5.77, 1.36, 1.923], [-1.923, 1.36, 1.923], [-9.616, 1.36, 1.923], [-3.846, 0.0, 1.923], [0.0, 0.0, 1.923], [-7.693, 0.0, 1.923], [-3.846, 4.08, 3.846], [0.0, 4.08, 3.846], [-7.693, 4.08, 3.846], [-1.923, 2.72, 3.846], [-9.616, 2.72, 3.846], [-5.77, 2.72, 3.846], [-1.946, 1.323, 5.716], [-9.609, 1.37, 5.765], [-5.773, 1.395, 5.864], [-0.005, 0.04, 5.689], [-7.694, 0.012, 5.795], [-3.871, 0.011, 5.778], [-0.008, 4.191, 7.611], [-9.629, 2.756, 7.67], [-1.929, 2.664, 7.596], [-7.65, 4.094, 7.742], [-3.756, 4.108, 7.701], [-5.706, 2.789, 7.837], [-10.024, 0.658, 8.788], [-8.079, 5.213, 9.743], [-11.513, 2.512, 9.584], [-0.669, 5.281, 9.665], [-2.393, 1.824, 9.772], [-3.156, 4.904, 9.838], [-8.537, 2.531, 10.191], [-5.697, 2.224, 10.14], [-10.102, 0.098, 11.369], [-1.58, 3.668, 11.584], [-4.036, 0.972, 11.66], [-7.033, 0.881, 11.79], [-10.53, 2.948, 11.842], [-7.028, 3.716, 11.848], [-4.319, 3.646, 11.86], [-1.162, 0.986, 11.96], [-8.633, 2.326, 13.544], [-5.731, 4.927, 13.673], [-11.406, 4.807, 13.79], [-2.843, 2.302, 13.788], [-2.775, 5.001, 13.796], [-8.61, 5.04, 13.83], [-5.699, 2.216, 13.8], [-11.501, 2.114, 13.983], [-1.39, 3.591, 15.852], [-9.999, 3.567, 15.826], [-10.003, 0.858, 15.88], [-7.169, 0.898, 15.751], [-7.174, 3.607, 15.794], [-4.288, 3.606, 15.787], [-4.264, 0.874, 15.795], [-1.378, 0.848, 15.827], [-2.833, 2.226, 17.818], [-11.468, 2.214, 17.848], [-11.469, 4.933, 17.855], [-8.58, 4.958, 17.856], [-8.574, 2.24, 17.864], [-5.712, 2.247, 17.803], [-5.721, 4.966, 17.804], [-2.832, 4.949, 17.833], [-4.28, 0.883, 19.805], [-1.393, 0.856, 19.858], [-1.372, 3.563, 19.836], [-10.031, 3.582, 19.884], [-10.044, 0.869, 19.873], [-7.127, 0.886, 19.869], [-7.125, 3.612, 19.848], [-4.272, 3.598, 19.837]]}, "structure_relaxed_in_r2scan": {"lattice_angstrom": [[0.0, 5.44, 0.0], [-11.539, 0.0, 0.0], [3.471, 1.502, 35.449]], "species": ["Al", "Al", "Al", "Al", "Ti", "Ti", "Ti", "Ti", "Si", "Si", "Si", "Si", "Si", "Si", "Ti", "Ti", "Si", "Si", "Si", "Si", "Si", "Si", "Si", "Si", "Si", "Si", "Si", "Si", "Si", "Si", "Si", "Si", "Si", "Si", "Si", "Si", "Si", "Si", "Si", "Si", "Si", "Si", "Si", "Si", "Si", "Si", "Si", "Si", "Si", "Si", "Si", "Si", "Si", "Si", "Si", "Si", "Si", "Si", "Si", "Si", "Si", "Si", "Si", "Si", "Si", "Si", "Si", "Si", "Si", "Si", "Si", "Si", "Si", "Si", "Si", "Si", "Si", "Si", "Ti", "Si", "Si", "Si", "Ti", "Si", "Ti", "Ti", "Ti", "Al", "Si", "Si", "Si", "Al", "Ti", "Ti", "Ti", "Ti", "Al", "Al", "Al", "Al", "Ti", "Al", "Ti", "Al", "Ti", "Al", "Ti", "Al", "Ti", "Al", "Ti", "Al", "Ti", "Al", "Ti", "Al", "Ti", "Al", "Ti", "Al", "Ti", "Al", "Ti", "Al"], "cartesian_positions_angstrom": [[-0.559, 3.44, -13.704], [-6.36, 3.37, -13.746], [-3.394, 0.704, -13.593], [-9.067, 0.742, -13.617], [-0.401, 0.724, -13.534], [-3.495, 3.395, -13.545], [-6.278, 0.679, -13.544], [-9.139, 3.463, -13.522], [-1.859, 2.147, -11.877], [-4.758, 4.736, -11.831], [-7.504, 4.65, -11.778], [-10.422, 2.077, -11.831], [-10.836, 4.592, -11.803], [-5.097, 2.184, -11.82], [-1.957, 4.862, -11.579], [-7.697, 1.956, -11.434], [-1.89, 1.286, -9.688], [-3.909, 5.358, -9.654], [-11.438, 5.335, -9.619], [-9.659, 1.443, -9.625], [-7.628, 0.078, -9.599], [-5.656, 1.485, -9.573], [-1.93, 2.657, -7.739], [-3.835, 4.056, -7.702], [-7.697, 4.13, -7.691], [-9.614, 2.749, -7.687], [-0.015, 4.035, -7.688], [-5.772, 2.774, -7.651], [-1.92, 1.352, -5.774], [-9.617, 1.366, -5.775], [-5.766, 1.36, -5.768], [-0.006, -0.008, -5.78], [-7.695, 0.02, -5.756], [-3.832, -0.006, -5.78], [0.0, 4.08, -3.846], [-7.693, 4.08, -3.846], [-3.846, 4.08, -3.846], [-9.616, 2.72, -3.846], [-5.77, 2.72, -3.846], [-1.923, 2.72, -3.846], [-9.616, 1.36, -1.923], [-5.77, 1.36, -1.923], [-1.923, 1.36, -1.923], [-7.693, 0.0, -1.923], [-3.846, 0.0, -1.923], [0.0, 0.0, -1.923], [-7.693, 4.08, 0.0], [-3.846, 4.08, 0.0], [0.0, 4.08, 0.0], [-5.77, 2.72, 0.0], [-1.923, 2.72, 0.0], [-9.616, 2.72, 0.0], [-5.77, 1.36, 1.923], [-1.923, 1.36, 1.923], [-9.616, 1.36, 1.923], [-3.846, 0.0, 1.923], [0.0, 0.0, 1.923], [-7.693, 0.0, 1.923], [-3.846, 4.08, 3.846], [0.0, 4.08, 3.846], [-7.693, 4.08, 3.846], [-1.923, 2.72, 3.846], [-9.616, 2.72, 3.846], [-5.77, 2.72, 3.846], [-1.947, 1.323, 5.726], [-9.614, 1.355, 5.753], [-5.77, 1.41, 5.859], [-0.013, 0.022, 5.703], [-7.681, 0.017, 5.784], [-3.876, 0.016, 5.778], [0.032, 4.195, 7.64], [-9.61, 2.723, 7.664], [-1.939, 2.68, 7.594], [-7.672, 4.123, 7.738], [-3.758, 4.133, 7.712], [-5.725, 2.804, 7.832], [-10.006, 0.635, 8.764], [-8.102, 5.19, 9.78], [-11.484, 2.499, 9.594], [-0.634, 5.261, 9.694], [-2.43, 1.872, 9.767], [-3.109, 4.886, 9.868], [-8.433, 2.516, 10.137], [-5.624, 2.191, 10.138], [-10.184, 0.355, 11.391], [-1.533, 3.653, 11.586], [-4.023, 0.972, 11.651], [-6.995, 0.852, 11.751], [-10.397, 3.134, 11.833], [-7.009, 3.687, 11.834], [-4.311, 3.657, 11.863], [-1.248, 0.964, 11.927], [-8.6, 2.25, 13.518], [-5.744, 4.908, 13.662], [-11.418, 4.815, 13.777], [-2.829, 2.307, 13.779], [-2.789, 4.998, 13.769], [-8.613, 4.97, 13.759], [-5.67, 2.198, 13.767], [-11.469, 2.117, 13.862], [-1.388, 3.586, 15.8], [-9.99, 3.546, 15.774], [-9.987, 0.824, 15.807], [-7.163, 0.866, 15.717], [-7.157, 3.582, 15.769], [-4.286, 3.583, 15.764], [-4.261, 0.853, 15.772], [-1.361, 0.847, 15.775], [-2.815, 2.207, 17.762], [-11.458, 2.192, 17.798], [-11.454, 4.92, 17.795], [-8.575, 4.932, 17.812], [-8.576, 2.206, 17.809], [-5.71, 2.228, 17.775], [-5.718, 4.947, 17.76], [-2.822, 4.931, 17.796], [-4.271, 0.854, 19.748], [-1.378, 0.832, 19.8], [-1.361, 3.543, 19.775], [-10.024, 3.573, 19.829], [-10.038, 0.861, 19.824], [-7.124, 0.869, 19.827], [-7.123, 3.593, 19.817], [-4.268, 3.569, 19.784]]}}, {"contact_face": "(110)", "contact_strains_percent": [-3.2, -5.4], "area_angstrom2": 62.8, "formula": "Al24Si78Ti34", "electron_barrier_eV": 0.19, "hole_barrier_eV": 0.93, "interface_energy_J_per_m2": 0.17, "rough_electron_barriers_at_the_semiconductors_upper_and_lower_faces_from_the_field_in_its_middle_eV": [0.33, 0.04], "depth_of_the_deepest_atom_whose_bonding_differs_from_the_bulks_angstrom": 3.9, "k_mesh": [4, 4, 1], "largest_force_eV_per_angstrom": 0.066, "relaxation_settled": true, "thickest_mixed_layer_angstrom": 1.6, "contact_atoms": 58, "contact_atoms_over_3.6_angstrom_from_the_semiconductors": 30, "structure_from_the_learned_potential": {"lattice_angstrom": [[3.846, 5.44, 0.0], [-7.693, 5.44, 0.0], [1.115, -0.738, 37.473]], "species": ["Ti", "Ti", "Ti", "Ti", "Ti", "Ti", "Al", "Al", "Al", "Al", "Al", "Al", "Ti", "Ti", "Ti", "Ti", "Ti", "Ti", "Si", "Si", "Si", "Si", "Si", "Si", "Ti", "Ti", "Si", "Si", "Si", "Si", "Si", "Si", "Si", "Si", "Si", "Si", "Si", "Si", "Si", "Si", "Si", "Si", "Si", "Si", "Si", "Si", "Si", "Si", "Si", "Si", "Si", "Si", "Si", "Si", "Si", "Si", "Si", "Si", "Si", "Si", "Si", "Si", "Si", "Si", "Si", "Si", "Si", "Si", "Si", "Si", "Si", "Si", "Si", "Si", "Si", "Si", "Si", "Si", "Si", "Si", "Si", "Si", "Si", "Si", "Si", "Si", "Si", "Si", "Si", "Si", "Si", "Si", "Ti", "Ti", "Si", "Si", "Si", "Si", "Si", "Si", "Ti", "Ti", "Ti", "Ti", "Ti", "Ti", "Al", "Al", "Al", "Al", "Al", "Al", "Ti", "Ti", "Ti", "Ti", "Ti", "Ti", "Al", "Al", "Al", "Al", "Al", "Al", "Ti", "Ti", "Ti", "Ti", "Ti", "Ti", "Al", "Al", "Al", "Al", "Al", "Al"], "cartesian_positions_angstrom": [[-0.94, 6.126, -16.002], [0.344, 2.504, -15.985], [-2.228, 9.743, -15.985], [-4.788, 8.843, -15.922], [-2.224, 1.607, -15.896], [-3.505, 5.202, -15.896], [-2.873, 7.459, -14.532], [0.99, 4.788, -14.532], [-5.413, 6.57, -14.523], [3.528, 5.676, -14.523], [-1.606, 3.858, -14.492], [-4.124, 2.95, -14.492], [-6.055, 4.307, -13.116], [0.32, 2.501, -13.116], [-0.943, 6.124, -13.11], [-4.79, 8.843, -12.962], [-3.531, 5.21, -12.693], [-2.203, 1.602, -12.687], [-2.796, 7.529, -11.863], [0.91, 4.72, -11.863], [-1.504, 3.951, -11.828], [-0.384, 8.303, -11.83], [-0.163, 0.184, -11.818], [-5.571, 6.623, -11.812], [0.152, 2.712, -10.386], [-2.046, 9.54, -10.389], [1.806, 6.87, -9.768], [-3.707, 5.392, -9.764], [-1.882, 6.885, -9.676], [-0.012, 5.366, -9.678], [-5.662, 6.683, -9.37], [-0.085, 0.134, -9.376], [-1.954, 2.695, -7.753], [-3.798, 4.117, -7.755], [-1.874, 8.197, -7.708], [-0.029, 4.054, -7.707], [1.932, 2.749, -7.601], [-3.835, 9.503, -7.607], [-1.917, 6.806, -5.784], [-5.764, 6.783, -5.732], [-1.923, 1.362, -5.796], [-3.837, 5.442, -5.794], [0.002, 0.02, -5.731], [0.002, 5.44, -5.782], [-3.846, 4.08, -3.846], [-3.846, 9.519, -3.846], [0.0, 4.08, -3.846], [-1.923, 8.159, -3.846], [1.923, 2.72, -3.846], [-1.923, 2.72, -3.846], [-1.923, 6.8, -1.923], [-5.77, 6.8, -1.923], [-1.923, 1.36, -1.923], [-3.846, 5.44, -1.923], [0.0, 0.0, -1.923], [0.0, 5.44, -1.923], [-3.846, 4.08, 0.0], [-3.846, 9.519, 0.0], [0.0, 4.08, 0.0], [-1.923, 8.159, 0.0], [1.923, 2.72, 0.0], [-1.923, 2.72, 0.0], [-1.923, 6.8, 1.923], [-5.77, 6.8, 1.923], [-1.923, 1.36, 1.923], [-3.846, 5.44, 1.923], [0.0, 0.0, 1.923], [0.0, 5.44, 1.923], [-3.846, 4.08, 3.846], [-3.846, 9.519, 3.846], [0.0, 4.08, 3.846], [-1.923, 8.159, 3.846], [1.923, 2.72, 3.846], [-1.923, 2.72, 3.846], [-1.936, 6.766, 5.732], [-5.759, 6.789, 5.775], [-1.941, 1.357, 5.755], [-3.856, 5.436, 5.787], [-0.006, 0.026, 5.747], [0.004, 5.419, 5.804], [0.082, 4.056, 7.748], [-1.895, 2.785, 7.624], [-3.9, 9.509, 7.63], [-1.928, 8.193, 7.597], [-3.825, 4.102, 7.726], [-5.74, 8.071, 7.747], [-1.964, 6.48, 9.152], [0.077, 5.384, 9.703], [1.811, 6.961, 9.559], [3.711, 5.558, 9.516], [-5.81, 6.743, 9.729], [-5.044, 4.448, 9.781], [-3.52, 8.4, 10.103], [-2.403, 4.193, 10.126], [2.227, 4.091, 11.556], [-1.826, 6.755, 11.54], [-0.63, 2.978, 11.61], [-2.989, 2.203, 11.687], [-4.11, 5.941, 11.551], [-3.203, 10.374, 11.723], [-6.201, 7.228, 12.447], [-4.948, 3.668, 12.484], [0.153, 5.286, 12.463], [-1.148, 0.835, 12.93], [-3.631, 8.129, 12.894], [-2.382, 4.476, 12.9], [2.079, 4.003, 14.263], [-0.448, 3.105, 14.27], [-1.719, 6.763, 14.263], [-4.327, 5.849, 14.255], [-6.862, 4.952, 14.309], [-3.053, 2.204, 14.303], [0.176, 5.378, 15.644], [-4.953, 3.583, 15.653], [-6.237, 7.2, 15.666], [-1.113, 0.848, 15.778], [-2.387, 4.486, 15.75], [-3.671, 8.103, 15.758], [-4.318, 5.836, 17.158], [-0.462, 3.122, 17.162], [-6.87, 4.932, 17.168], [-1.74, 6.749, 17.153], [-3.04, 2.214, 17.16], [2.091, 4.019, 17.16], [-6.236, 7.199, 18.6], [-2.39, 4.481, 18.636], [-1.109, 0.855, 18.643], [-3.673, 8.103, 18.637], [-4.957, 3.572, 18.598], [0.175, 5.388, 18.589], [-4.309, 5.833, 20.074], [-0.471, 3.12, 20.071], [-6.882, 4.935, 20.075], [-1.754, 6.737, 20.067], [-3.028, 2.215, 20.07], [2.103, 4.032, 20.068]]}, "structure_relaxed_in_r2scan": {"lattice_angstrom": [[3.846, 5.44, 0.0], [-7.693, 5.44, 0.0], [1.116, -0.748, 37.463]], "species": ["Ti", "Ti", "Ti", "Ti", "Ti", "Ti", "Al", "Al", "Al", "Al", "Al", "Al", "Ti", "Ti", "Ti", "Ti", "Ti", "Ti", "Si", "Si", "Si", "Si", "Si", "Si", "Ti", "Ti", "Si", "Si", "Si", "Si", "Si", "Si", "Si", "Si", "Si", "Si", "Si", "Si", "Si", "Si", "Si", "Si", "Si", "Si", "Si", "Si", "Si", "Si", "Si", "Si", "Si", "Si", "Si", "Si", "Si", "Si", "Si", "Si", "Si", "Si", "Si", "Si", "Si", "Si", "Si", "Si", "Si", "Si", "Si", "Si", "Si", "Si", "Si", "Si", "Si", "Si", "Si", "Si", "Si", "Si", "Si", "Si", "Si", "Si", "Si", "Si", "Si", "Si", "Si", "Si", "Si", "Si", "Ti", "Ti", "Si", "Si", "Si", "Si", "Si", "Si", "Ti", "Ti", "Ti", "Ti", "Ti", "Ti", "Al", "Al", "Al", "Al", "Al", "Al", "Ti", "Ti", "Ti", "Ti", "Ti", "Ti", "Al", "Al", "Al", "Al", "Al", "Al", "Ti", "Ti", "Ti", "Ti", "Ti", "Ti", "Al", "Al", "Al", "Al", "Al", "Al"], "cartesian_positions_angstrom": [[-0.95, 6.13, -15.971], [0.329, 2.505, -15.952], [-2.226, 9.741, -15.949], [-4.798, 8.844, -15.886], [-2.232, 1.61, -15.872], [-3.511, 5.2, -15.867], [-2.891, 7.47, -14.486], [0.992, 4.781, -14.488], [-5.419, 6.577, -14.477], [3.519, 5.67, -14.477], [-1.615, 3.861, -14.45], [-4.127, 2.95, -14.447], [-6.046, 4.294, -13.057], [0.303, 2.514, -13.059], [-0.948, 6.125, -13.081], [-4.796, 8.844, -12.852], [-3.53, 5.206, -12.701], [-2.214, 1.605, -12.698], [-2.775, 7.531, -11.842], [0.877, 4.718, -11.845], [-1.529, 3.951, -11.771], [-0.368, 8.3, -11.77], [-0.168, 0.21, -11.797], [-5.578, 6.598, -11.796], [0.102, 2.657, -10.305], [-2.001, 9.59, -10.299], [1.712, 6.93, -9.744], [-3.617, 5.317, -9.743], [-1.863, 6.896, -9.692], [-0.04, 5.348, -9.692], [-5.632, 6.625, -9.37], [-0.122, 0.182, -9.371], [-1.949, 2.706, -7.72], [-3.81, 4.099, -7.72], [-1.876, 8.168, -7.685], [-0.037, 4.077, -7.685], [1.92, 2.75, -7.647], [-3.832, 9.496, -7.65], [-1.921, 6.799, -5.769], [-5.768, 6.795, -5.756], [-1.918, 1.359, -5.789], [-3.845, 5.443, -5.787], [0.004, 0.007, -5.755], [0.005, 5.443, -5.767], [-3.846, 4.08, -3.846], [-3.846, 9.519, -3.846], [0.0, 4.08, -3.846], [-1.923, 8.159, -3.846], [1.923, 2.72, -3.846], [-1.923, 2.72, -3.846], [-1.923, 6.8, -1.923], [-5.77, 6.8, -1.923], [-1.923, 1.36, -1.923], [-3.846, 5.44, -1.923], [0.0, 0.0, -1.923], [0.0, 5.44, -1.923], [-3.846, 4.08, 0.0], [-3.846, 9.519, 0.0], [0.0, 4.08, 0.0], [-1.923, 8.159, 0.0], [1.923, 2.72, 0.0], [-1.923, 2.72, 0.0], [-1.923, 6.8, 1.923], [-5.77, 6.8, 1.923], [-1.923, 1.36, 1.923], [-3.846, 5.44, 1.923], [0.0, 0.0, 1.923], [0.0, 5.44, 1.923], [-3.846, 4.08, 3.846], [-3.846, 9.519, 3.846], [0.0, 4.08, 3.846], [-1.923, 8.159, 3.846], [1.923, 2.72, 3.846], [-1.923, 2.72, 3.846], [-1.916, 6.796, 5.749], [-5.751, 6.794, 5.777], [-1.941, 1.365, 5.75], [-3.836, 5.458, 5.771], [-0.007, 0.035, 5.737], [0.009, 5.416, 5.804], [0.094, 4.048, 7.744], [-1.893, 2.797, 7.601], [-3.892, 9.509, 7.595], [-1.888, 8.256, 7.617], [-3.774, 4.186, 7.746], [-5.726, 8.056, 7.759], [-1.995, 6.455, 9.09], [0.07, 5.402, 9.672], [1.803, 6.992, 9.563], [3.651, 5.52, 9.512], [-5.896, 6.736, 9.749], [-5.066, 4.418, 9.78], [-3.459, 8.404, 10.07], [-2.412, 4.22, 10.15], [2.212, 4.067, 11.522], [-1.84, 6.716, 11.534], [-0.6, 2.972, 11.57], [-2.981, 2.198, 11.689], [-4.151, 5.929, 11.54], [-3.202, 10.358, 11.719], [-6.228, 7.208, 12.469], [-4.952, 3.639, 12.499], [0.155, 5.285, 12.457], [-1.147, 0.824, 12.934], [-3.65, 8.119, 12.865], [-2.386, 4.454, 12.89], [2.068, 3.996, 14.235], [-0.456, 3.1, 14.254], [-1.725, 6.749, 14.239], [-4.338, 5.834, 14.242], [-6.869, 4.934, 14.295], [-3.065, 2.192, 14.288], [0.168, 5.369, 15.64], [-4.962, 3.566, 15.653], [-6.247, 7.19, 15.662], [-1.116, 0.834, 15.78], [-2.396, 4.482, 15.748], [-3.683, 8.092, 15.746], [-4.329, 5.828, 17.172], [-0.468, 3.115, 17.174], [-6.878, 4.92, 17.181], [-1.75, 6.741, 17.168], [-3.046, 2.206, 17.172], [2.082, 4.009, 17.179], [-6.244, 7.186, 18.614], [-2.4, 4.475, 18.647], [-1.116, 0.849, 18.65], [-3.678, 8.09, 18.655], [-4.964, 3.561, 18.614], [0.167, 5.382, 18.6], [-4.317, 5.826, 20.09], [-0.478, 3.116, 20.077], [-6.89, 4.923, 20.086], [-1.763, 6.73, 20.082], [-3.033, 2.206, 20.078], [2.096, 4.023, 20.078]]}}], "notes_on_the_results": {"notes": ["at electron barriers under 0.11 eV the Fermi level is inside r²SCAN's own conduction band, whose electrons may hold the barrier up", "in all of its cells the two crystals have mixed, so the interface isn't abrupt: the barrier there is that of the mixed layer found, and not of the contact's own crystal and face, and the interface energy includes the heat of that reaction, as far as this thin cell and short search let it go", "the search could add or remove atoms at the chemical potentials given, as if from a reservoir, and the interface energy includes what that gained; had the two crystals been their only source, with pure elements left over, the same cells would give 0.72 J/m², or less if those elements reacted in turn"]}, "run_times": ["structure search with the learned potential PET-MAD, 5 runs (86 to 188 atoms): 390 to 828 s each on 16 vCPUs (AMD EPYC, Intel Xeon).", "r²SCAN relaxation in our DFT code, 4 runs (86 to 136 atoms): 42 to 224 s each on 16 vCPUs (AMD EPYC, Intel Xeon).", "r²SCAN single point in our DFT code (134 atoms): 279 s on 16 vCPUs (AMD EPYC).", "r²SCAN single point in our DFT code, 3 runs (86 to 136 atoms): 37 to 97 s each on 16 vCPUs (AMD EPYC)."]}